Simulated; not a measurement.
{"formula": "CaAlSiO4F", "space_group": "C2/c", "property": "point defect", "of": {"defect": "O vacancy", "site": ["O", "8f", 0.196, 0.4345, 0.9075]}, "method": {"name": "DD-RSH-CAM supercell at one k-point, with the atoms held where r²SCAN left them after a search in PBEsol, and corrected for its size", "program": "VASP 6.6.1, with our DFT code for the band gap and the permittivities, and pydefect 0.10.1 for the correction", "known_error": "Seven anion vacancies' levels were 0.2 eV from measured ones on average."}, "notes": ["Charges from +2 to 0 were calculated, in a supercell of 80 atoms whose images lie 9.8 Å apart. There, at one mean-value k-point, away from Γ, VASP relaxed nine defect structures with PBEsol, and then, with r²SCAN, the best at each charge that the defect held. A relaxation stops, often at its first step in the second functional, once it is predicted to gain under 4 meV more in the first or 8 meV in the second, and that gain is counted. One that runs out of steps may have up to 50 meV left. The size correction (after Kumagai and Oba) uses a static permittivity of 7.2 to 12.4 by axis. Of two sites it is on the one that is lowest at a charge of +2, by 1.32 eV in PBEsol. Its other charges were started only there, and on another site its levels may differ.", "In our tests on nine oxides of Zn, Cd or main-group metals, DD-RSH-CAM's gap was always wider than the measured one, by 0.7 eV on average. So this gap may be too wide, and levels may lie nearer one edge or both than is given.", "The remaining notes are on the crystal's structure and ground state.", "The gap in r²SCAN is typically 20 to 30% too narrow, by our tests."], "caution": "Some of these results are doubtful; see the notes after them.", "values": {"host_band_gap_eV": 9.62, "stable_charges": [2, 0], "further_charges_may_be_stable": true, "transition_levels": [{"charges": "+2/0", "above_valence_band_eV": 5.71, "below_conduction_band_eV": 3.91}]}, "structure": {"cell": {"a": 6.445, "b": 8.503, "c": 6.923, "beta": 114.81}, "sites": [["Ca", "4e", 0, 0.3356, 0.25], ["Al", "4a", 0, 0, 0], ["Si", "4e", 0, 0.6855, 0.25], ["O", "8f", 0.0981, 0.2054, 0.6113], ["O", "8f", 0.196, 0.4345, 0.9075], ["F", "4e", 0, 0.0676, 0.25]], "relaxed_in": "r²SCAN", "starting_structure": "a measured one from the Crystallography Open Database"}, "ground_state": {"method": "r²SCAN", "program": "our DFT code", "energy_above_hull_meV_per_atom": 0, "magnetic_order": "none"}, "notes_on_the_results": {"notes": ["VASP then ran DD-RSH-CAM on three of the defect's structures and on the perfect cell, with the atoms held. Those are the states that were stable in r²SCAN or might become so, and the hybrid hasn't tested any other charge. The valence-band top is the perfect cell's highest level, moved by r²SCAN's step from its k-point to the true top, and the gap of 9.6 eV is DD-RSH-CAM's by our DFT code. DD-RSH-CAM's share of exact exchange falls from 100% at short range to 36% at long range, which is the inverse of the crystal's electronic permittivity, and is half way between at 0.3 Å.", "As the Fermi level rises through the gap, the defect's charge goes from +2 to 0. (+2/0) lies 5.71 eV above the valence-band top and 3.91 eV below the conduction-band bottom. It takes more than one electron at once (negative U), and there the charge +1 lies 0.47 eV higher. No negative state was found to be stable in the gap.", "Counting from the valence-band top, the study from r²SCAN's energies, in HSE06's gap of 7.3 eV, has (+2/0) at 3.88 eV. That puts (+2/0) 3.39 eV below HSE06's conduction-band bottom.", "At a charge of +2, its nearest Si (at first 1.63 Å away) moves about 0.95 Å outwards, and its nearest Al (at first 1.87 Å away) moves about 0.35 Å outwards. At a charge of 0, its nearest Si (at first 1.63 Å away) moves about 0.15 Å inwards, and its nearest Al (at first 1.87 Å away) moves about 0.05 Å outwards.", "At a charge of +1, DD-RSH-CAM leaves a force of 0.8 eV/Å, net of any in the perfect cell, on an atom of a localised state that misses being stable by 0.47 eV, so that state might gain up to some tenths of an eV by relaxing.", "No run was made at a negative charge, since the search stops where PBEsol shows no level of the defect's own for more electrons, so such a state isn't ruled out."]}, "run_times": {"this_property": ["Our DFT code, r²SCAN DFPT permittivity and Born charges with their ground state (16 atoms, 63 k-points, further k-points of its own for the field's response): 8 s on 16 vCPUs (AMD EPYC).", "Our DFT code, RPA@r²SCAN dielectric matrix at one q-point with its ground state (16 atoms, 3 k-points, 718 empty bands, 150 eV screening cutoff): 11 s on 16 vCPUs (AMD EPYC).", "Our DFT code, DD-RSH-CAM single point (16 atoms, 30 k-points): 30 s on 16 vCPUs (AMD EPYC).", "Our DFT code, r²SCAN single point (16 atoms, 63 k-points): 8 s on 4 vCPUs (AMD EPYC).", "Our DFT code, HSE06 single point (16 atoms, 30 k-points): 19 s on 16 vCPUs (AMD EPYC).", "Our DFT code, r²SCAN single point with band energies (16 atoms, 135 k-points, bands at 4 k-points): 17 s on 4 vCPUs (AMD EPYC).", "Our DFT code, r²SCAN DFPT Γ-point phonons, permittivity and Born charges with their ground state (16 atoms, 63 k-points, further k-points of its own for the field's response): 32 s on 16 vCPUs (AMD EPYC).", "pydefect, finite-size charge corrections, 9 runs: 1 to 3 s each on 4 vCPUs, summing to 18 s.", "Its runs, timed or not, include those on the perfect crystal, and the semilocal search for the defect's structures."]}}